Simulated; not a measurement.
{"formula": "CsNdTe2", "space_group": "R-3m", "property": "Seebeck coefficient against doping and temperature", "of": {"carriers": "holes"}, "method": {"name": "Boltzmann equation at a constant relaxation time, on HSE06's bands without spin–orbit coupling, as our own script fitted them to its levels and r²SCAN's", "program": "Our DFT code and BoltzTraP2 26.3.1", "known_error": "In our only tests with gaps over 1 eV in r²SCAN, on three oxides and TiCoSb, whose gaps reach 2.2 eV, it fell short of all 14 measured coefficients, typically by a third. Those tests were with spin–orbit coupling. Our checks add no k-points between the lines that a note describes, so a value can occasionally be off by several times what they show, above all where many bands cross near an edge, as in a supercell."}, "notes": ["Each mass is that of one parabolic band with as many holes and the same conductivity or Seebeck coefficient.", "The values without an axis are for grains of all orientations side by side.", "While one sign of carrier conducts, the coefficient depends on how the relaxation time changes with energy, and not on its length. The second set of values has scattering in proportion to the density of states, which in doped crystals missed measurements by more, nearly always falling short, and sometimes had the wrong sign.", "The highest power factor is sought among the dopings of 10¹⁷ to 10²¹ per cm³ that give the coefficient the carriers' own sign, and leave the Fermi level within 0.5 eV of the gap.", "Doping only moves the Fermi level in the static crystal's bands, which is crude at 10²¹ per cm³. Phonon drag and polarons are left out, and whether the crystal can be so doped or so heated isn't calculated.", "The remaining notes are on the crystal's structure and ground state.", "Nd is calculated as trivalent, with its 4f electrons held in the core, so their moment and levels are left out. Its PAW file is pslibrary's, regenerated with an added f projector that was set by agreement with VASP.", "The gap in r²SCAN+rVV10 is typically 20 to 30% too narrow, by our tests.", "With spin–orbit coupling a gap in r²SCAN+rVV10 is usually too narrow, so it needn't be nearer the real one than the gap without.", "The ground state's values with spin–orbit coupling are our DFT code's without it, plus the changes that VASP finds in r²SCAN, since our DFT code can't add it with our PAW files that hold 4f electrons in the core."], "caution": "Some of these results are doubtful; see the notes after them.", "structure": {"cell": {"a": 4.624, "c": 26.644}, "sites": [["Cs", "3a", 0, 0, 0], ["Nd", "3b", 0, 0, 0.5], ["Te", "6c", 0, 0, 0.2324]], "relaxed_in": "r²SCAN+rVV10", "starting_structure": "a measured one from the Crystallography Open Database"}, "values": {"net_doping_per_cm3": [1e+18, 1e+19, 1e+20, 1e+21], "seebeck_coefficient_microvolt_per_K": {"300 K": [506, 311, 138, 23], "600 K": [599, 401, 211, 62], "900 K": [653, 455, 261, 103]}, "seebeck_coefficient_with_scattering_by_density_of_states_microvolt_per_K": {"300 K": [446, 252, 88, -4], "600 K": [542, 345, 160, 9], "900 K": [594, 396, 204, 34]}, "seebeck_coefficient_by_axis_microvolt_per_K": {"a": {"300 K": [509, 314, 140, 21], "600 K": [601, 404, 212, 57], "900 K": [652, 454, 260, 97]}, "c": {"300 K": [476, 279, 97, 102], "600 K": [560, 363, 176, 171], "900 K": [661, 464, 282, 193]}}, "conductivity_over_relaxation_time_1e18_per_ohm_m_s": {"300 K": [0.053, 0.53, 5.0, 33], "600 K": [0.046, 0.46, 4.4, 30], "900 K": [0.04, 0.39, 3.8, 28]}, "conductivity_over_relaxation_time_by_axis_1e18_per_ohm_m_s": {"a": {"300 K": [0.073, 0.73, 7.0, 48], "600 K": [0.065, 0.65, 6.3, 44], "900 K": [0.056, 0.56, 5.4, 40]}, "c": {"300 K": [0.012, 0.12, 0.91, 2.6], "600 K": [0.0077, 0.075, 0.64, 4.2], "900 K": [0.006, 0.06, 0.55, 5.2]}}, "undoped_seebeck_coefficient_microvolt_per_K": {"900 K": -203}, "undoped_seebeck_coefficient_with_scattering_by_density_of_states_microvolt_per_K": {"900 K": -169}, "undoped_seebeck_coefficient_by_axis_microvolt_per_K": {"a": {"900 K": -94}, "c": {"900 K": -861}}, "undoped_conductivity_over_relaxation_time_1e18_per_ohm_m_s": {"900 K": 9.6e-05}, "undoped_conductivity_over_relaxation_time_by_axis_1e18_per_ohm_m_s": {"a": {"900 K": 0.00012}, "c": {"900 K": 4.1e-05}}, "undoped_carriers_of_each_sign_per_cm3": {"900 K": 1000000000000000.0}, "fermi_level_below_the_valence_band_top_eV": {"300 K": [-0.09, -0.02, 0.06, 0.27], "600 K": [-0.23, -0.11, 0.02, 0.26], "900 K": [-0.4, -0.23, -0.04, 0.23]}, "conductivity_mass_in_electron_masses": {"300 K": [0.53, 0.54, 0.57, 0.87], "600 K": [0.61, 0.61, 0.64, 0.92], "900 K": [0.71, 0.71, 0.74, 1.0]}, "seebeck_mass_in_electron_masses": {"300 K": [1.1, 1.1, 1.2, 0.78], "600 K": [1.1, 1.1, 1.1, 1.1], "900 K": [1.1, 1.1, 1.1, 1.2]}, "highest_power_factor_over_relaxation_time_1e10_W_per_m_K2_s": {"300 K": 9.4, "600 K": 21, "900 K": 33}, "doping_at_that_power_factor_per_cm3": {"300 K": 1e+20, "600 K": 2e+20, "900 K": 4e+20}, "seebeck_coefficient_at_that_power_factor_microvolt_per_K": {"300 K": 133, "600 K": 161, "900 K": 161}, "gap_of_these_bands_eV": 1.88}, "ground_state": {"method": "r²SCAN+rVV10", "program": "our DFT code", "energy_above_hull_meV_per_atom": 0, "magnetic_order_without_4f_moments": "none"}, "notes_on_the_results": {"notes": ["The bands are r²SCAN's, corrected by a fit to HSE06's own levels at 56 k-points. Near the edges the fit misses a point that is left out of it by about 1 meV, on average.", "The bands have a gap of 1.88 eV, against a gap of 1.54 eV in r²SCAN. The 4f electrons of Nd are held in the core. That leaves out their moments, which would scatter the carriers, and their levels, which may lie in the gap and trap them.", "Within 0.3 eV of their top, the valence bands have maxima at Γ (one valley, shared by 2 bands).", "These bands leave out spin–orbit coupling, which our DFT code can't give with the PAW files that we made to hold 4f in the core. It would change the coefficient wherever it splits or moves a band's edge, and may well split the holes', which several bands share. In VASP's r²SCAN, the bands have a gap of 1.25 eV with it, and a gap of 1.54 eV without.", "The sums count the calculated bands' states within 1.2 eV of the band edges, with BoltzTraP2's limit on the Fermi function's argument (fd._FD_XMAX) set to 60. For the second set, our script finds the mean squared velocity at each energy in bins of 0.005 meV, on up to eight randomly shifted k-meshes.", "BoltzTraP2 interpolated the bands from 467 k-points that symmetry leaves distinct, and misses further points near the edges by about 2 meV. The crystal's lattice planes lie up to 8.9 Å apart, so each k-point near a band edge was put on a line of 16 across the zone, at right angles to those planes. As a check, the sums were repeated with lines of half as many, and with a Fourier series that is smoother from one line to the next, each time with other random shifts. That changes the given tables of Seebeck coefficients and conductivities by 2% or less, with a coefficient's size taken as at least 86 μV/K and at most 500.", "The undoped values hang on the gap, and the coefficient above all on the assumption that electrons and holes have the same relaxation time. At 900 K they hold only for a perfect crystal, since a real one's defects can outnumber so few carriers. At 300 and 600 K so few carriers cross the gap that they aren't given.", "The remaining notes are on the crystal's structure and ground state.", "The ground state's band edges weren't searched for again with spin–orbit coupling, so its gap with that may be too wide."]}, "run_times": {"this_property": ["Our DFT code, r²SCAN single point, 2 runs (4 atoms): 7 s (50 k-points) and 9 s (256 k-points) on 4 vCPUs (AMD EPYC).", "Our DFT code, r²SCAN single point with band energies, 7 runs (4 atoms, 50 k-points): from 6 s (bands at 8 k-points) to 15 s (bands at 118 k-points) on 4 vCPUs (AMD EPYC), summing to 63 s.", "Gaussian-process model of a hybrid's correction to the bands, 3 runs: 1 s each on 4 vCPUs (Intel Xeon), summing to 3 s.", "Our DFT code, HSE06 single point with band energies, 2 runs (4 atoms, 32 k-points, light settings): 71 s (bands at 20 k-points) and 89 s (bands at 28 k-points) on 16 vCPUs (AMD EPYC).", "Our DFT code, r²SCAN single point with band energies, 2 runs (4 atoms, 50 k-points): 9 s (bands at 143 k-points) and 16 s (bands at 144 k-points) on 16 vCPUs (Intel Xeon).", "BoltzTraP2, band interpolation and Boltzmann transport, 3 runs (4 atoms, 6 bands): from 13 s to 22 s (both of those: 467 irreducible k-points) on 4 vCPUs (Intel Xeon), summing to 54 s.", "BoltzTraP2, band interpolation and search for valleys (4 atoms, 6 bands, 186 irreducible k-points): 4 s on 4 vCPUs (Intel Xeon).", "Together these used 59 vCPU-minutes."]}}